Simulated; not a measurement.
{"formula": "TmCuB5O10", "space_group": "Ibam", "property": "magnetic ground state among collinear orders", "method": {"name": "r²SCAN+U (U = 3 eV on Cu)", "program": "our DFT code", "known_error": "It can choose the wrong order, or give one to a crystal that really has none, and on three antiferromagnets of divalent Cu in our tests, r²SCAN with a U made the strongest coupling 1.3 to 1.9 times the measured one. Its competing phases and elements may have used one too. Put on one zero, their energies agreed within 0.13 meV per atom in nine of ten, but about one magnetic run in fifty ended in another state."}, "notes": ["The moments are spins alone, and a site's is that within a sphere whose radius is about 0.4 of its atom's shortest bond.", "A label such as O2 counts that element's sites, in the structure's order.", "Tm is calculated as trivalent, with its 4f electrons held in the core, so their moment and levels are left out. Its PAW file is pslibrary's, regenerated with an added f projector that was set by agreement with VASP.", "Tm's empty 4f level may really lie below the conduction band, and narrow the gap.", "In our tests on ten oxides and oxychlorides of divalent Cu, the gap in r²SCAN with a U missed measured ones by 0.4 eV on average, and was from 1.0 too narrow to 0.4 too wide."], "caution": "Some of these results are doubtful; see the notes after them.", "structure": {"cell": {"a": 6.157, "b": 8.481, "c": 12.605}, "sites": [["Tm", "4a", 0, 0, 0.25], ["Cu", "4c", 0, 0, 0], ["B", "4b", 0.5, 0, 0.25], ["B", "16k", 0.1181, 0.308, 0.0992], ["O", "8j", 0.1498, 0.3749, 0], ["O", "16k", 0.0642, 0.1558, 0.112], ["O", "16k", 0.1515, 0.4054, 0.1862]], "relaxed_in": "r²SCAN+U (U = 3 eV on Cu)", "starting_structure": "a measured one from the Crystallography Open Database"}, "values": {"magnetic_order_without_4f_moments": "ferromagnetic", "kind_of_order_is_decided_in_this_method": false, "net_moment_without_4f_moments_μB_per_formula_unit": 1.0, "magnetisation_without_4f_moments_T": 0.071, "site_moments_without_4f_moments_μB": {"Cu": 0.74, "O2": 0.05}}, "ground_state": {"method": "r²SCAN+U", "program": "our DFT code", "energy_above_hull_meV_per_atom": 20}, "notes_on_the_results": {"notes": ["The crystal's relaxation began in space group Iba2 with 34 atoms in the primitive cell, and ended within 0.03 Å of the higher symmetry of space group Ibam.", "The magnetic order is undecided, since the lowest states are too close to rank with confidence. One of them has opposed spins and no net moment, and the values are for another.", "This is the lowest state found from nine collinear starts. With the two compared states relaxed and with the full k-points, the best other state, in which the share of Cu–Cu pairs that are opposed is all at 5.24 Å, none at 6.16 Å and all at 6.30 Å, lies within 0.1 meV per Cu of it. The gap depends on the order: in r²SCAN+U and on the same k-points, another state, with opposed spins and no net moment, has a gap that is 0.09 eV wider.", "The electrons with a U may settle in several states, and this is the lowest that a search found in this cell."]}}